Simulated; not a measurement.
{"formula": "BaSrYNbO6", "space_group": "F-43m", "property": "band gap under pressure", "method": {"name": "r²SCAN, from cells of slightly less and more volume with the shape and atoms relaxed, at 0 K", "program": "dft", "known_error": "In our tests of r²SCAN on nine mostly stiff crystals without moments, the gap's dE/d ln V was on average 1.0 eV from the measured one and its dE/dP 7 meV per GPa, though a soft crystal's error per GPa can be many times that."}, "notes": ["The remaining notes are on the crystal's structure and ground state.", "In a wide-gap oxide of Ti, V, Nb, Ta, Mo or W, the gap in r²SCAN is typically 0 to 15% below the measured edge of absorption, by our tests."], "caution": "Some of these results are doubtful; see the notes after them.", "structure": {"cell": {"a": 8.404}, "sites": [["Ba", "4a", 0, 0, 0], ["Sr", "4b", 0.5, 0.5, 0.5], ["Y", "4c", 0.25, 0.25, 0.25], ["Nb", "4d", 0.75, 0.75, 0.75], ["O", "24g", 0.5136, 0.25, 0.25]], "relaxed_in": "r²SCAN", "starting_structure": "a calculated one from the Materials Project"}, "values": {"gap_slope_with_pressure_meV_per_GPa": 15.8, "gap_slope_with_log_volume_eV": -2.36, "least_direct_gap_slope_with_log_volume_eV": -2.36, "hydrostatic_bulk_modulus_GPa": 150}, "ground_state": {"method": "r²SCAN", "program": "dft", "energy_above_hull_meV_per_atom": 38, "band_gap_eV": 3.54, "magnetic_order": "none"}, "notes_on_the_results": {"notes": ["With 2% less and more volume (steps of 0.02 in ln V), and the shape and atoms relaxed, the pressure changes by +3.13 and −2.86 GPa, which is a bulk modulus of 150 GPa.", "The r²SCAN gap changes by +47 meV when squeezed and by −47 meV when stretched, so dE/d ln V is −2.36 eV and dE/dP is 15.8 meV per GPa.", "The gap stays direct, so the least direct gap has nearly the same slope.", "Its elastic constants didn't settle whether the structure is mechanically stable, and these results are for it with its symmetry kept.", "The remaining notes are on the crystal's structure and ground state.", "Another structure of this formula, one from the Materials Project in space group P-1, lies 25 meV per atom below the crystal."]}, "run_times": {"this_property": ["r²SCAN relaxation in a fixed cell, 3 runs (10 atoms, 7×7×7 k-mesh): from 14 s (2 steps) to 32 s (3 steps) on 4 vCPUs (Intel Xeon), summing to 73 s.", "r²SCAN single point with band energies, 3 runs (10 atoms, 4×4×4 k-mesh, bands at 22 k-points): 14 to 23 s each on 4 vCPUs (Intel Xeon), summing to 51 s.", "Together these used 8.3 vCPU-minutes."]}}